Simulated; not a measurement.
{"formula": "HgWCl4", "space_group": "P-1", "property": "magnetic ground state among collinear orders", "method": {"name": "r²SCAN+U+rVV10 (U = 3 eV on W)", "program": "dft", "known_error": "On oxides and halides with a U in our tests, it told rightly whether a magnet has a net moment or is an antiferromagnet in 158 of 184, missed measured ordered moments by 0.3 μB on average, and gave an order to 10 of 11 that really have none. Its competing phases and elements may have used any of our builds. Put on one zero, their energies agreed within 0.13 meV per atom in nine of ten, but about one magnetic run in fifty ended in another state."}, "notes": ["The moments are spins alone, and a site's is that within a sphere whose radius is about 0.4 of its atom's shortest bond. That holds only a third to three quarters of a 4d or 5d ion's spin.", "The values with spin–orbit coupling rest on a further run, with no atom moved and the spins started along c. All the others leave it out.", "The magnetic orders were compared without spin–orbit coupling, which is strong on W, and can change which is lowest."], "caution": "Some of these results are doubtful; see the notes after them.", "values": {"magnetic_order": "antiferromagnetic", "kind_of_order_is_decided_in_this_method": true, "net_moment_μB_per_formula_unit": 0.0, "site_moments_μB": {"W": [1.86, -1.86]}, "with_spin_orbit": {"sizes_of_spin_moments_μB": {"W": 1.83}}, "without_it_on_the_same_k_points": {"sizes_of_spin_moments_μB": {"W": 1.86}}, "list_of_orders": [{"order": "the ground state's order (spins opposed in all of the W–W pairs at 3.67 Å, none at 6.09 Å, all at 6.19 Å and none at 6.27 Å)", "energy_meV_per_magnetic_atom": -9.1}, {"order": "spins opposed in all of the W–W pairs at 3.67 Å, all at 6.09 Å, all at 6.19 Å and none at 6.27 Å", "energy_meV_per_magnetic_atom": -9.0}, {"order": "spins opposed in all of the W–W pairs at 3.67 Å, all at 6.09 Å, none at 6.19 Å and all at 6.27 Å", "energy_meV_per_magnetic_atom": -8.8}, {"order": "spins opposed in all of the W–W pairs at 3.67 Å, none at 6.09 Å, none at 6.19 Å and all at 6.27 Å", "energy_meV_per_magnetic_atom": -7.6}, {"order": "parallel spins", "energy_meV_per_magnetic_atom": 0}]}, "structure": {"cell": {"a": 6.193, "b": 6.221, "c": 7.966, "alpha": 81.81, "beta": 75.12, "gamma": 81.66}, "sites": [["Hg", "2i", 0.1228, 0.1205, 0.0452], ["W", "2i", 0.2789, 0.5579, 0.3874], ["Cl", "2i", 0.0989, 0.2327, 0.5505], ["Cl", "2i", 0.2241, 0.4747, 0.1104], ["Cl", "2i", 0.3452, 0.6557, 0.6595], ["Cl", "2i", 0.4401, 0.8858, 0.229]], "relaxed_in": "r²SCAN+U+rVV10 (U = 3 eV on W)", "starting_structure": "a calculated one from the Alexandria database"}, "ground_state": {"method": "r²SCAN+U+rVV10", "program": "dft", "energy_above_hull_meV_per_atom": 16}, "notes_on_the_results": {"notes": ["By their coarse meshes of k-points, the list's energies can be several meV off.", "The crystal's relaxation began in space group C2/c with 12 atoms in the primitive cell, and didn't keep that symmetry.", "Spins are opposed in all of the W–W pairs at 3.58 Å. The spins form (0 1 −1) layers 1.6 to 3.0 Å apart, two up and two down.", "This is the lowest state found from 17 collinear starts. The list's distances and energies, per W, are from rougher runs with fewer k-points, on the structure relaxed from parallel spins. With the two compared states relaxed and with the full k-points, this state lies 23 meV per W below parallel spins. The list leaves out further states, from −6.4 up.", "This order ends lower than in the list, after a relaxation that strains the crystal by up to 1.7% and shifts atoms by up to 0.05 Å.", "A U works against bonds between atoms of Mo or W, and favours moments in their place. In our tests the U stretched the Mo–Mo pairs of four halides 0.6 to 0.7 Å beyond their measured lengths, which r²SCAN alone missed by 0.2 to 0.3. It stretched two other crystals' by 0.2, and left several as they were. In this crystal, atoms of Mo or W have moments, and their polyhedra share edges or faces. Not all such neighbours really bond. But if these do, their moments, their couplings and the gap may be false, and a form with shorter bonds may be more stable.", "The gap in r²SCAN+U+rVV10 may be too narrow, but a U on Mo or W can also open a gap in a crystal that is really a metal."]}}